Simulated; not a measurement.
{"formula": "LiLa2Ge4Si2", "space_group": "Cmmm", "property": "optical response and colour of a metal", "method": {"name": "r²SCAN", "program": "dft", "known_error": "In our tests on 21 metals, its reflectance near 633 nm missed the measured one by 4 percentage points in the median, but by 19 to 28 in copper, TiN and AuAl₂, and in an earlier test by 38 in VN."}, "notes": ["The spectrum is that of independent particles, without local fields or spin–orbit coupling. The free electrons' damping isn't calculated, but taken as 0.1 eV. The transitions between bands are smeared by 0.1 eV, and their lifetimes, which would smooth peaks and dips, are left out.", "A reflectance is a flat surface's at normal incidence, and the colour is that of its mirror reflection in daylight. They and ε are means over polarisations. The film is free-standing and has that mean ε, and the sunlight is AM1.5G. The sphere is far smaller than the wavelength, and a value for a range is a mean over photon energy. The dip is the lowest clear local minimum from 390 to 750 nm, and its place is only rough.", "r²SCAN misplaces the f levels of La, so the transitions from or to them are unreliable.", "The lowest plasmon is taken as the first energy at which ε₁ rises through zero with an ε₂ under 2, or under 5 if that zero is sharp. The strongest peak of energy loss can lie far higher. Over 8 eV ε₁ often grazes zero, so the plasmon can be many eV wide, and another zero could have counted. Its energy hasn't been tested against measurement."], "structure": {"cell": {"a": 4.083, "b": 22.161, "c": 4.263}, "sites": [["Li", "2a", 0, 0, 0], ["La", "4i", 0, 0.1652, 0], ["Ge", "4i", 0, 0.4415, 0], ["Ge", "4j", 0, 0.0587, 0.5], ["Si", "4j", 0, 0.28, 0.5]], "relaxed_in": "r²SCAN", "starting_structure": "a measured one from the Crystallography Open Database"}, "values": {"unscreened_plasma_energy_of_free_electrons_eV": 4.36, "least_unscreened_plasma_energy_over_polarisations_eV": 1.93, "polarisation_of_plasmon_and_onset": "along c", "lowest_plasmon_eV": 14.69, "interband_onset_eV": null, "reflectance_percent": {"450 nm": 51, "550 nm": 57, "633 nm": 63, "650 nm": 63}, "permittivity_at_633_nm": {"ε1": -5.3, "ε2": 16}, "dip_in_reflectance": {"wavelength_nm": 410, "reflectance_percent": 48}, "interband_ε2": {"0.5 eV": 83, "0.75 eV": 52, "1 eV": 38, "1.25 eV": 29, "1.5 eV": 22, "2 eV": 16, "3 eV": 13, "5 eV": 7.7}, "plasmonic_quality_−ε1/ε2_at_633_nm": 0.32, "colour_CIELAB": {"L*": 81, "a*": 1, "b*": 6, "C*": 6}, "sunlight_absorbed_by_an_opaque_piece_percent": 37, "daylight_through_a_10_nm_film_percent": 30, "width_of_hyperbolic_range_eV": 0.0, "absorption_of_a_small_sphere_in_water_um2_per_um3": {"400 to 700 nm": 16, "700 to 1350 nm": 3.6}, "mean_interband_ε2_from_800_to_2500_nm": 41}, "ground_state": {"method": "r²SCAN", "program": "dft", "energy_above_hull_meV_per_atom": 185, "magnetic_order": "none"}, "notes_on_the_results": {"notes": ["The free electrons' plasma energy is 4.36 eV (5.0 along a, 1.9 along b and 5.3 along c). The plasmon is given for light polarised along c, where the crystal conducts best. With the transitions between bands, the lowest plasmon lies at 14.69 eV, where that polarisation's ε₁ rises through zero and ε₂, with the free electrons' part, is 0.28.", "Up to 8 eV, the mean ε₂ of the transitions between bands has a local peak of 15 at 3.3 eV. For light polarised along c, the ε₂ of the transitions between bands is already over 1 at 0.3 eV, the lowest energy that is looked at, so no onset is given. A clear window, in which it stays under 1 just above the plasmon, is looked for only where the plasmon lies under 5 eV.", "At 633 nm, by axis, ε is −17 + 18i along a, 12 + 19i along b and −11 + 12i along c. Depending on the polarisation, it reflects 73% along a, 48% along b and 67% along c, a contrast of 26 points by the unrounded values.", "The absorption of a small sphere of it in water has no strong, clear peak between 0.5 and 5 eV, but rises to 73 μm² per μm³ by 5 eV. The sphere's plasmon needs ε₁ near −3.5 and a small ε₂.", "From 0.33 eV to 3.97 eV, ε₁ is negative for one polarisation and positive for another. But to count as hyperbolic it has to be larger in size than ε₂ in both, and no such range is 0.05 eV wide. Within that stretch it comes nearest at 1.80 eV, where ε is −18 + 21i along a, 13 + 16i along b and −15 + 13i along c."]}, "run_times": {"this_property": ["r²SCAN single point with independent-particle optics (9 atoms, 432 k-points, 79 empty bands): 20 min on 4 vCPUs (AMD EPYC)."]}}